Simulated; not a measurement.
{"formula": "Sr2Ag(PO4)2", "space_group": "C2/m", "property": "band gap", "method": {"name": "HSE06, without phonons or spin–orbit coupling", "program": "dft", "known_error": "We have no test on such magnets, and in our tests on 44 magnetic insulators of 3d metals HSE06 missed the measured gap by 0.7 eV on average."}, "notes": ["Whether the gap is direct is judged in the zone of the magnetic cell, which is twice as large as the crystal's primitive cell and folds its bands.", "The remaining notes are on the crystal's structure and ground state.", "r²SCAN can choose the wrong magnetic order, or give one to a crystal that really has none."], "structure": {"cell": {"a": 11.746, "b": 5.24, "c": 6.52, "beta": 105.82}, "sites": [["Ag", "2a", 0, 0, 0], ["Sr", "4i", 0.33, 0, 0.2847], ["P", "4i", 0.3509, 0, 0.7846], ["O", "4i", 0.2286, 0, 0.6227], ["O", "4i", 0.4498, 0, 0.6754], ["O", "8j", 0.1424, 0.2636, 0.0667]], "relaxed_in": "r²SCAN", "starting_structure": "a calculated one, made by putting other elements into a structure from the Materials Project or the Crystallography Open Database and relaxing it with the learned potential PET-OMat"}, "values": {"band_gap_eV": 2.2, "gap_type": "indirect", "least_direct_gap_eV": 2.32, "sizes_of_the_largest_moments_within_atomic_spheres_μB": {"Ag": 0.52}}, "ground_state": {"method": "r²SCAN", "program": "dft", "energy_above_hull_meV_per_atom": 4, "band_gap_eV": 0.79, "magnetic_order": "antiferromagnetic"}, "run_times": {"this_property": ["HSE06 single point with band energies (26 atoms, 24 k-points, bands at 7 k-points, spin-polarised): 72 s on 16 vCPUs (AMD EPYC)."]}}